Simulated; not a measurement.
{"formula": "Ni3RuGe2", "space_group": "Pmc2_1", "property": "plasma frequency and Fermi velocity", "method": {"name": "r²SCAN", "program": "The DFT code and BoltzTraP2 26.3.1", "known_error": "In our tests on 28 metals, its plasma frequencies missed the measured ones by 13% in the median and were mostly too high, most of all in the magnets Fe and FeSn, at 1.7 and 2.6 times the measured."}, "notes": ["BoltzTraP2 interpolated the bands from 240 irreducible k-points. The sums over the Fermi surface are at 300 K, without spin–orbit coupling. The plasma frequency is Drude's, unscreened. All electrons are taken to have one mean free path λ, which isn't calculated. Correlations that make electrons heavier are left out."], "structure": {"cell": {"a": 3.726, "b": 7.127, "c": 5.549}, "sites": [["Ni", "2a", 0, 0.0571, 0], ["Ni", "2a", 0, 0.308, 0.3893], ["Ni", "2b", 0.5, 0.183, 0.6937], ["Ru", "2b", 0.5, 0.4446, 0.0784], ["Ge", "2a", 0, 0.3644, 0.8038], ["Ge", "2b", 0.5, 0.1307, 0.2762]], "relaxed_in": "r²SCAN", "starting_structure": "a calculated one from the Alexandria database"}, "values": {"plasma_frequency_eV": 2.03, "rms_fermi_velocity_1e5_m_per_s": 2.31, "resistivity_times_mean_free_path_1e-16_ohm_m2": 29.6, "lowest_plasma_frequency_eV": 1.62, "highest_plasma_frequency_eV": 2.24, "resistivity_times_mean_free_path_along_best_axis_1e-16_ohm_m2": 23.7, "resistivity_times_mean_free_path_along_worst_axis_1e-16_ohm_m2": 44.4}, "ground_state": {"method": "r²SCAN", "program": "dft", "energy_above_hull_meV_per_atom": 16, "magnetic_order": "none"}, "notes_on_the_results": {"notes": ["The plasma frequency is 2.24 eV along a, 2.17 along b and 1.62 along c, with a root mean square of 2.03. On their own k-mesh, these sums have 0.36 states per eV and atom at the Fermi level.", "The resistivity times λ is 23.7 × 10⁻¹⁶ Ω m² along a, 27.3 along b and 44.4 along c, with a harmonic mean of 29.6."]}, "run_times": {"this_property": ["r²SCAN single point with band energies, 3 runs (12 atoms, 280 k-points): from 16 s (bands at 99 k-points) to 30 s (bands at 320 k-points) on 16 vCPUs (AMD EPYC), summing to 66 s.", "BoltzTraP2, band interpolation and Boltzmann transport, 2 runs (12 atoms, 6 bands): 3 s (99 irreducible k-points) and 3 s (240 irreducible k-points) on 4 vCPUs (AMD EPYC).", "Together these used 18 vCPU-minutes."]}}